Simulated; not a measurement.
{"material": "amorphous Si₇₂Y₂₁Al₇ oxynitride with 72% N", "nominal_atomic_percent": {"Al": 2.96, "N": 41.59, "O": 16.17, "Si": 30.41, "Y": 8.87}, "how_its_cells_were_made": "The learned potential PET-MAD-S 1.6 cooled 6 melts of about 101 atoms (starting temperature 3700 to 4200 K) at 81 to 92 K/ps, with its pressure corrected to DFT's, to 45% of their starting temperature, and then to 300 K in a few ps. VASP, in r²SCAN+rVV10 without spin, then relaxed each glass's atoms and volume at 0 K. Springs kept the hot anions from pairing. So fast a quench leaves more disorder than a real glass has, and the composition may really crystallise or unmix.", "cells": 6, "density": {"method": "The volume that VASP's r²SCAN+rVV10 gave after the learned potential's quench.", "known_error": "It was 4% from the measured density (root mean square) in 45 oxide glasses and dense films.", "g_per_cm3": 3.53}, "thermal_conductivity": {"method": "Calculated by the harmonic theory of Allen and Feldman, in r²SCAN+rVV10 without spin, by our plane-wave PAW DFT code. That relaxed each cell's atoms again at its volume, to 0.003 eV/Å, and found its force constants by perturbation theory, at 500 eV and Γ. They were interpolated to 4×4×4 wavevectors, with the long-ranged forces of the Born charges. A mode's diffusivity sums its couplings to the others by the heat flux, and we gave that sum's delta function a Gaussian's standard deviation of 1.5 to 1.6 meV, which is four spacings of the lower half of the modes. The modes have Bose–Einstein statistics, and the structure is frozen at every temperature. Anharmonicity, the long free paths of sound waves, any electrons' heat and a film's interfaces are left out.", "known_error": "It usually reads low, and it failed its check on films. For about 55 bulk oxide glasses at room temperature, it gave a median 0.8 of the measured value, and 0.65 to 1.1 for eight in ten. About a quarter of those were measured as diffusivities, which we multiplied by our own heat capacities. For 19 oxide and nitride films the median was 0.8 too, but that range was 0.5 to 1.6, and it predicted the changes between one laboratory's films no better than assuming none. In–Zn and In–Ga–Zn oxides read 0.45 to 0.75, and no oxide of Hf or Zr could be checked. Other temperatures are nearly unchecked, and the cold values can be much lower still, as Si₃N₄'s was at 100 K.", "numerical_tests": "In tests on three to fourteen oxide cells each, other k-points, a higher cutoff or HSE06 moved the value at 300 K by under 2%. Twice the atoms moved Al₂O₃'s by 2%, and SiO₂'s by −1 ± 8%. VASP's force constants, with our own sum, agreed within 3% in two cells.", "at_300_k_w_per_m_k": 0.984, "its_standard_error_over_the_cells": 0.02, "by_cell_at_300_k_w_per_m_k": {"1": 1.01, "2": 0.933, "3": 0.915, "4": 1.02, "5": 0.967, "6": 1.06}, "thermal_diffusivity_at_300_k_mm2_per_s": 0.472, "by_temperature_w_per_m_k": {"100 K": 0.399, "150 K": 0.611, "200 K": 0.772, "250 K": 0.893, "300 K": 0.984, "400 K": 1.11, "500 K": 1.18, "600 K": 1.23}}, "minimum_thermal_conductivity": {"method": "Cahill and Pohl's formula, for comparison, with the speeds of sound from Voigt's averages of VASP's r²SCAN+rVV10 elastic constants. For those a learned potential proposed how the ions follow a strain.", "known_error": "For about 75 oxides and nitrides, the value at 300 K was a median 1.0 times the measured one, and 0.7 to 1.6 for eight in ten. Such cells' Young's moduli average about a fifth under the measured ones, so the speeds are probably a tenth low.", "longitudinal_and_transverse_speeds_km_per_s": [7.68, 4.31], "at_300_k_w_per_m_k": 1.3, "at_high_temperature_w_per_m_k": 1.7}, "thermodynamics": {"method": "Our harmonic sums over the same r²SCAN+rVV10 modes of our DFT code, at constant volume.", "known_error": "They weren't checked against measurements. They leave out anharmonicity, expansion, the glass transition and the configurational entropy.", "heat_capacity_j_per_g_k": {"100 K": 0.184, "150 K": 0.308, "200 K": 0.418, "250 K": 0.512, "300 K": 0.59, "400 K": 0.704, "500 K": 0.778, "600 K": 0.827}, "vibrational_entropy_at_300_k_j_per_k_and_mole_of_atoms": 13.1, "zero_point_energy_mev_per_atom": 99.3}, "vibrations": {"method": "Our sums over the same harmonic r²SCAN+rVV10 modes and Allen–Feldman diffusivities of our DFT code, with the cells pooled. A participation ratio is 1 where all atoms share a mode's energy equally.", "known_error": "They weren't checked against measurements. In four cells of various glasses, VASP's wavenumbers agreed within about 5 cm⁻¹ (root mean square). So small a cell describes the lowest band poorly, and overstates a localised mode's participation ratio.", "columns": ["per cent of the modes", "their mean diffusivity in mm²/s", "per cent of the conductivity at 300 K", "their mean participation ratio at Γ", "per cent of the infrared intensity at Γ, by the Born charges of every cell"], "by_wavenumber_per_cm": {"0 to 100": [3.6, 0.896, 11.1, 0.1, 0.5], "100 to 200": [11.2, 0.582, 21.8, 0.25, 2.4], "200 to 300": [12.2, 0.56, 21.2, 0.46, 2.9], "300 to 400": [13.0, 0.509, 18.3, 0.47, 4.3], "400 to 500": [11.9, 0.434, 12.5, 0.45, 8.2], "500 to 600": [8.8, 0.344, 6.2, 0.38, 7.1], "600 to 700": [8.1, 0.236, 3.2, 0.31, 8.5], "700 to 800": [7.9, 0.206, 2.1, 0.25, 15.5], "800 to 900": [7.7, 0.201, 1.6, 0.2, 19.5], "900 to 1000": [7.0, 0.219, 1.2, 0.18, 17.0], "1000 to 1100": [5.5, 0.215, 0.7, 0.13, 9.1], "1100 to 1200": [2.4, 0.129, 0.1, 0.06, 3.4], "1200 to 1300": [0.6, 0.065, 0.0, 0.02, 1.4], "1300 to 1400": [0.1, 0.02, 0.0, 0.02, 0.2]}}, "dielectric_response": {"method": "Perturbation theory in r²SCAN+rVV10 by our DFT code, on a shifted 2×2×2 mesh, with the ions' part from the harmonic modes at Γ. One soft mode can dominate that part in a cell, so these are medians over every cell.", "known_error": "These weren't themselves checked against measurements. In 356 oxide cells both constants were a median 2% above those of a method in VASP, whose static constant erred by about 25% against measured oxides. That one was 1.6 to 1.8 times too high for five of nine films with much La or Zr, and only 0.4 to 0.6 of the four highest measured constants, those of Nb₂O₅, SrTa₂O₆, LaLuO₃ and a bismuth borate.", "electronic_dielectric_constant": 4.03, "static_dielectric_constant": 11.5, "mean_born_charges_e": {"Al": 2.73, "N": -2.49, "O": -2.13, "Si": 3.18, "Y": 3.69}}, "run_times": ["r²SCAN+rVV10 relaxation, perturbation theory with a field and Allen–Feldman sums in our DFT code, 6 runs (99 to 102 atoms): 361 to 490 s each on 16 vCPUs (AMD EPYC)."]}